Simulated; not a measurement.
{"formula": "HfZrSb", "space_group": "I4/mmm", "property": "optical response and colour of a metal", "method": {"name": "r²SCAN", "program": "dft", "known_error": "In our tests on 21 metals, its reflectance near 633 nm missed the measured one by 4 percentage points in the median, but by 19 to 28 in copper, TiN and AuAl₂, and in an earlier test by 38 in VN."}, "notes": ["The spectrum is that of independent particles, without local fields or spin–orbit coupling. The free electrons' damping isn't calculated, but taken as 0.1 eV. The transitions between bands are smeared by 0.1 eV, and their lifetimes, which would smooth peaks and dips, are left out.", "A reflectance is a flat surface's at normal incidence, and the colour is that of its mirror reflection in daylight. They and ε are means over polarisations. The film is free-standing and has that mean ε, and the sunlight is AM1.5G. The sphere is far smaller than the wavelength, and a value for a range is a mean over photon energy. The dip is the lowest clear local minimum from 390 to 750 nm, and its place is only rough.", "The lowest plasmon is taken as the first energy at which ε₁ rises through zero with an ε₂ under 2, or under 5 if that zero is sharp. The strongest peak of energy loss can lie far higher. Over 8 eV ε₁ often grazes zero, so the plasmon can be many eV wide, and another zero could have counted. Its energy hasn't been tested against measurement."], "structure": {"cell": {"a": 4.136, "c": 15.623}, "sites": [["Hf", "4e", 0, 0, 0.1741], ["Zr", "4c", 0, 0.5, 0], ["Sb", "4e", 0, 0, 0.359]], "relaxed_in": "r²SCAN", "starting_structure": "a calculated one from the Alexandria database"}, "values": {"unscreened_plasma_energy_of_free_electrons_eV": 4.01, "least_unscreened_plasma_energy_over_polarisations_eV": 3.01, "polarisation_of_plasmon_and_onset": "across c", "lowest_plasmon_eV": 17.49, "interband_onset_eV": null, "reflectance_percent": {"450 nm": 41, "550 nm": 46, "633 nm": 56, "650 nm": 57}, "permittivity_at_633_nm": {"ε1": -3.6, "ε2": 18}, "dip_in_reflectance": {"wavelength_nm": 410, "reflectance_percent": 36}, "interband_ε2": {"0.5 eV": 47, "0.75 eV": 32, "1 eV": 28, "1.25 eV": 26, "1.5 eV": 24, "2 eV": 16, "3 eV": 9.4, "5 eV": 12}, "plasmonic_quality_−ε1/ε2_at_633_nm": 0.2, "colour_CIELAB": {"L*": 75, "a*": 4, "b*": 8, "C*": 9}, "sunlight_absorbed_by_an_opaque_piece_percent": 45, "daylight_through_a_10_nm_film_percent": 32, "width_of_hyperbolic_range_eV": 0.0, "absorption_of_a_small_sphere_in_water_um2_per_um3": {"400 to 700 nm": 18, "700 to 1350 nm": 5.5}, "mean_interband_ε2_from_800_to_2500_nm": 30}, "ground_state": {"method": "r²SCAN", "program": "dft", "energy_above_hull_meV_per_atom": 61, "magnetic_order": "none"}, "notes_on_the_results": {"notes": ["The free electrons' plasma energy is 4.01 eV (4.4 across c and 3.0 along c). The plasmon is given for light polarised across c, where the crystal conducts best. That polarisation's ε₁ first rises through zero at 2.18 eV, but with an ε₂ of 12 that is too damped to count as a plasmon. The lowest zero that is sharp, or has little loss, is the plasmon at 17.49 eV.", "Up to 8 eV, the mean ε₂ of the transitions between bands has a local peak of 13 at 5.5 eV. For light polarised across c, the ε₂ of the transitions between bands is already over 1 at 0.3 eV, the lowest energy that is looked at, so no onset is given. A clear window, in which it stays under 1 just above the plasmon, is looked for only where the plasmon lies under 5 eV.", "At 633 nm, depending on the polarisation, it reflects 54% across c and 60% along c, a contrast of 6 points.", "Between 0.5 and 5 eV, a small sphere of it in water absorbs with its most prominent peak at 2.80 eV, where its cross-section for each volume is 23 μm² per μm³ and ε is 1.5 + 9.9i for the polarisation that absorbs most. By 5 eV that cross-section has risen further, to 36. The sphere's plasmon needs ε₁ near −3.5 and a small ε₂.", "From 0.83 eV to 1.73 eV, ε₁ is negative for one polarisation and positive for another, and that is the widest of several such stretches. But to count as hyperbolic it has to be larger in size than ε₂ in both, and no such range is 0.05 eV wide. Within that stretch it comes nearest at 0.98 eV, where ε is −7.7 + 33i across c and 6.0 + 25i along c.", "The remaining notes are on the crystal's structure and ground state.", "Another structure of this formula, one from Alexandria in space group Pnma, lies 57 meV per atom below the crystal."]}, "run_times": {"this_property": ["r²SCAN single point with independent-particle optics (6 atoms, 512 k-points, 114 bands, k·p interpolation between the k-points): 2.0 min on 4 vCPUs (Intel Xeon)."]}}